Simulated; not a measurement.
{"formula": "TiNiRhPt", "space_group": "Pmmm", "property": "electric field gradients and quadrupole couplings", "method": {"name": "r²SCAN", "program": "our DFT code", "known_error": "These runs use our DFT code's usual PAW data, as the ground state did."}, "notes": ["The gradients are for atoms at rest. Vzz is the tensor's principal value of largest size. A coupling is the size of eQVzz/h, for the isotope's tabulated quadrupole moment Q (Stone, IAEA, INDC(NDS)-0833, 2021).", "Spin–orbit coupling is left out, which can move the gradients at and beside Pt. In our tests it moved some heavy elements' by next to nothing, and Bi's in Bi₂Se₃ by over half.", "We haven't compared a gradient at Pt with measurement, so the known error doesn't cover it.", "The gradients are those of the magnetic state, whose order, uneven filling of the orbitals or slight distortion can give a site a gradient or an asymmetry that the structure's symmetry forbids. Where it makes a site's atoms differ, the largest is given. An NQR line leaves out the hyperfine field of that order, which would split it.", "The remaining notes are on the crystal's structure and ground state.", "r²SCAN can give a metal moments that are too large, or that the real one lacks, and can choose the wrong order."], "caution": "Some of these results are doubtful; see the notes after them.", "structure": {"cell": {"a": 3.651, "b": 3.786, "c": 3.917}, "sites": [["Ti", "1a", 0, 0, 0], ["Ni", "1g", 0, 0.5, 0.5], ["Rh", "1f", 0.5, 0.5, 0], ["Pt", "1d", 0.5, 0, 0.5]], "relaxed_in": "r²SCAN", "starting_structure": "a calculated one from the Alexandria database"}, "values": {"sites": {"Ti": {"Vzz_1e21_V_per_m2": -1.01, "asymmetry": 0.24, "isotope": "49Ti", "quadrupole_coupling_size_MHz": 6.01, "highest_NQR_line_MHz": 1.28}, "Ni": {"Vzz_1e21_V_per_m2": -1.03, "asymmetry": 0.9, "isotope": "61Ni", "quadrupole_coupling_size_MHz": 4.02, "highest_NQR_line_MHz": 2.26}, "Rh": {"Vzz_1e21_V_per_m2": -5.75, "asymmetry": 0.65}, "Pt": {"Vzz_1e21_V_per_m2": 11.9, "asymmetry": 0.57, "Vzz_axis": "along a"}}}, "ground_state": {"method": "r²SCAN", "program": "our DFT code", "energy_above_hull_meV_per_atom": 0, "magnetic_order": "ferromagnetic"}, "notes_on_the_results": {"notes": ["By Löwdin's projections in our DFT code, Pt's d orbitals hold 8.93 electrons, and dxy + dx²−y² − (dxz + dyz)/2 − dz² is −0.03, with z along the axis of Vzz. These counts move charge from anions to cations, so they compare only between sites with like neighbours, and to about 0.03 electron. A positive imbalance makes Vzz more positive, but uneven p orbitals, which aren't counted, often outweigh it.", "The gradient at Pt is what is left of large parts that cancel.", "The gradient at Ni is less sure than the known error says. In our repeats of gradients over 0.3 × 10²¹ V/m² that passed our other checks, our DFT code's and VASP's sizes differed by over a quarter at 17 of 48 sites of Ni, against 4% of the sites of most other elements.", "At Ti, Ni and Rh, a coarser mesh of k-points may change the gradient by up to a quarter, or by 0.04 × 10²¹ V/m² where it is small.", "Where the asymmetry is near 1, Vzz's sign and axis say little."]}, "run_times": {"this_property": ["Our DFT code, r²SCAN single point with electric field gradients (4 atoms, 18,480 k-points, spin-polarised): 96 s on 16 vCPUs (Intel Xeon).", "Our DFT code, r²SCAN single point with electric field gradients on a coarser k-mesh as a check (4 atoms, 7,200 k-points, spin-polarised): 2.5 min on 16 vCPUs (Intel Xeon).", "Our DFT code, r²SCAN single point (4 atoms, 4,004 k-points, spin-polarised): 40 s on 16 vCPUs (AMD EPYC).", "Together these used 76 vCPU-minutes."]}}